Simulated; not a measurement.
{"formula": "Au2O3", "space_group": "Fdd2", "property": "refractive index and optical absorption", "method": {"name": "r²SCAN by independent particles, moved to HSE06's gap, without excitons, local fields, phonons or spin–orbit coupling", "program": "dft", "known_error": "In our tests on 54 crystals with direct gaps over 1.2 eV, it missed the refractive index measured below the gap by 3% on average, while Abbe numbers were about a quarter too high, and absorption near the edge was often only half the measured."}, "notes": ["If p, d or f levels of Au form a band edge, spin–orbit coupling mixes them, which can brighten a weak or forbidden transition, though not one that parity forbids, and can shrink the spread between polarisations.", "If this gap lies between the filled and the empty d levels of Au, excitations within that shell can absorb light far below it.", "The onsets share the error of HSE06's gap. In our one test on a compound with trivalent Cu, Ag or Au, the mixed-valent AgO, HSE06's gap was a few tenths of an eV narrower than the measured one, though it often overstates other metals' gaps between d levels.", "Coordinates of k are in the reciprocal axes of the conventional cell.", "The remaining notes are on the crystal's structure and ground state.", "In our tests on compounds of Rh, Ir, Pd, Pt or Au with oxygen or a halogen, the gap in r²SCAN was typically 30 to 50% narrower than HSE06's, which may itself be too wide."], "caution": "Some of these results are doubtful; see the notes after them.", "values": {"refractive_index_at_long_wavelengths": 2.65, "electronic_permittivity": 7.01, "refractive_index_at_589_nm": 2.85, "refractive_index_at_589_nm_by_polarisation": {"along a": 3.07, "along b": 2.89, "along c": 2.58}, "birefringence_at_long_wavelengths": 0.408, "birefringence_at_589_nm": 0.488, "abbe_number": null, "onset_of_direct_absorption_at_1_per_μm_eV": 2.84, "onset_above_band_gap_eV": 0.31, "onset_of_direct_absorption_at_10_per_μm_eV": 3.28, "direct_absorption_at_589_nm_per_μm": 0, "efficiency_of_an_ideal_solar_cell_0.5_μm_thick_by_direct_absorption_percent": 5.6}, "structure": {"cell": {"a": 10.534, "b": 12.867, "c": 3.911}, "sites": [["Au", "16b", 0.1167, 0.2045, 0], ["O", "8a", 0, 0, 0.0648], ["O", "16b", 0.0187, 0.3321, 0.1348]], "relaxed_in": "r²SCAN", "starting_structure": "a measured one from the Crystallography Open Database"}, "ground_state": {"method": "r²SCAN", "program": "dft", "energy_above_hull_meV_per_atom": 0, "magnetic_order": "none"}, "notes_on_the_results": {"notes": ["Every transition is moved up by 1.23 eV, which makes the least direct gap 2.81 eV, as in HSE06. The band gap in HSE06 is 2.52 eV, and without phonons nothing is absorbed between the two.", "The transition across r²SCAN's least direct gap, at a point near k = (1, 0.7, 0.3), is weak: its Kane energy 2|p|²/m is 0.05 eV, as a mean over polarisations (0.00 along a, 0.13 along b and 0.03 along c). The first transition at that point whose mean Kane energy is 1 eV or more lies 2.09 eV higher.", "Some polarisation reaches 1 per μm at 2.81 eV, and at 2.95 eV all of them do, a spread of 0.14 eV. By axis, it is first reached at 2.95 eV along a, 2.81 eV along b and 2.88 eV along c.", "Up to 10 eV, the mean ε₂, smoothed, has peaks of 12 at 4.4 eV and 9.6 at 5.3 eV.", "The mean index rises by 0.2035 from 656 to 486 nm, for an Abbe number of 9.1, which doesn't count, since the crystal absorbs at or near those wavelengths.", "Sunlight (AM1.5G) offers 5.9 mA/cm² above the band gap of 2.52 eV, of which a film 500 nm thick on a mirror, with no reflection at its front, absorbs 2.8. With only the radiative loss of a perfect absorber with that gap, a film's efficiency would be 5.6%.", "Spin–orbit coupling, which is left out, narrows the least direct gap by 0.07 eV, and may move the onsets by as much.", "In hindsight, the test on AgO probably shows no error of HSE06's."]}, "run_times": {"this_property": ["HSE06 single point with band energies (10 atoms, 162 k-points, bands at 3 k-points): 1.8 min on 16 vCPUs (AMD EPYC).", "r²SCAN single point with independent-particle optics, 2 runs (10 atoms, 160 k-points): 8 s (1 k-point for the optics, 15 empty bands) and 76 s (30 empty bands) on 4 vCPUs (AMD EPYC).", "Together these used 35 vCPU-minutes."]}}